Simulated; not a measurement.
{"formula": "Cu2CdSnSe3S", "space_group": "Cm", "property": "refractive index and optical absorption", "method": {"name": "r²SCAN by independent particles, moved to HSE06's gap, without excitons, local fields, phonons or spin–orbit coupling", "program": "dft"}, "notes": ["Optical spectrum by independent particles, in the DFT code with r²SCAN, without excitons, local fields, phonons or spin–orbit coupling. Every transition is moved up by 0.67 eV, which makes the least direct gap 0.74 eV, as in HSE06. That is also its band gap.", "The remaining notes are on the crystal's structure and ground state.", "r²SCAN puts Cu's and Ag's filled d levels too high, so such a compound's gap is typically 0.6 to 1.1 eV too narrow, and can close."], "caution": "Some of these results are doubtful; see the notes after them.", "values": {"refractive_index_at_589_nm": null, "onset_of_direct_absorption_at_1_per_μm_eV": null}, "structure": {"cell": {"a": 8.172, "b": 8.185, "c": 6.962, "beta": 125.59}, "sites": [["Cu", "4b", 0, 0.2357, 0], ["Cd", "2a", 0.4854, 0, 0.4789], ["Sn", "2a", 0.9977, 0, 0.4849], ["Se", "2a", 0.6104, 0, 0.2018], ["Se", "4b", 0.1355, 0.2452, 0.7686], ["S", "2a", 0.0995, 0, 0.2129]], "relaxed_in": "r²SCAN", "starting_structure": "a calculated one from the Open Quantum Materials Database"}, "ground_state": {"method": "r²SCAN", "program": "dft", "energy_above_hull_meV_per_atom": 13, "magnetic_order": "none"}, "notes_on_the_results": {"notes": ["The unshifted direct gap is under 0.15 eV. The dipoles grow as one over that gap, and a shift doesn't shrink them, so the absorption near the edge can be far too high. So none of the figures in these notes is given as a value.", "The transition across r²SCAN's least direct gap, at Γ, is allowed: its Kane energy 2|p|²/m is 1.82 eV, as a mean over polarisations. That is summed over the 2 transitions within about 0.03 eV of the lowest. Another strong one lies only 0.06 eV higher, and isn't counted.", "Averaged over polarisations, absorption reaches 1 per μm (10⁴ cm⁻¹) at 0.75 eV, which is 0.01 eV above the band gap of 0.74 eV, and 10 per μm at 1.71 eV. At 589 nm (2.10 eV) it is 24 per μm.", "The polarisations' onsets lie close together: their spread, from where one reaches 1 per μm to where all do, is 0.03 eV.", "Up to 8 eV, the mean ε₂ has peaks of 7.2 at 2.2 eV, 9.6 at 4.8 eV and 8.4 at 6.2 eV.", "With the ions held, the mean permittivity is 9.98 in the static limit, for a long-wave index of 3.16 and a birefringence of 0.210. At 589 nm the mean refractive index is 3.31 (2.99 along a, 3.30 along b and 3.63 perpendicular to the ab plane), with a birefringence of 0.645. That photon's energy lies above the direct gap, so the index there is the real part of a complex one, and can change fast with the wavelength. The mean index doesn't rise from 656 nm to 486, where it is 3.31 and 2.56, so it has no Abbe number.", "Sunlight (AM1.5G) offers 58.5 mA/cm² above the band gap of 0.74 eV, of which a film 500 nm thick on a mirror, with no reflection at its front, absorbs 57.5. With only the radiative loss of a perfect absorber with that gap, the film's efficiency would be 24.3%.", "The shift exceeds the gap that it corrects, so the strength of the absorption near the edge is uncertain."], "on_the_method": {"known_error": "Our tests don't cover a spectrum that fails its checks."}}, "run_times": {"this_property": ["HSE06 single point with band energies, 2 runs (8 atoms, 75 k-points): 29 s (bands at 2 k-points) and 50 s (bands at 5 k-points) on 16 vCPUs (AMD EPYC).", "HSE06 single point (8 atoms, 75 k-points): 72 s on 16 vCPUs (Intel Xeon).", "r²SCAN single point with independent-particle optics, 2 runs (8 atoms, 320 k-points): 57 s (1 k-point for the optics, 11 empty bands) and 54 min (36 empty bands) on 4 vCPUs (AMD EPYC).", "Together these used 4.3 vCPU-hours."]}}